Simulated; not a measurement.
{"formula": "PaHg", "space_group": "P-6m2", "property": "optical response and colour of a metal", "method": {"name": "r²SCAN", "program": "dft", "known_error": "In our tests on 21 metals, its reflectance near 633 nm missed the measured one by 4 percentage points in the median, but by 19 to 28 in copper, TiN and AuAl₂, and in an earlier test by 38 in VN."}, "notes": ["The spectrum is that of independent particles, without local fields or spin–orbit coupling. The free electrons' damping isn't calculated, but taken as 0.1 eV. The transitions between bands are smeared by 0.1 eV, and their lifetimes, which would smooth peaks and dips, are left out.", "A reflectance is a flat surface's at normal incidence, and the colour is that of its mirror reflection in daylight. They and ε are means over polarisations. The film is free-standing and has that mean ε, and the sunlight is AM1.5G. The sphere is far smaller than the wavelength, and a value for a range is a mean over photon energy. The dip is the lowest clear local minimum from 390 to 750 nm, and its place is only rough.", "Correlation, which makes the electrons of a narrow f band heavier, is left out, so the real plasma energies are probably lower. r²SCAN misplaces the f levels of Pa, so the transitions from or to them are unreliable.", "The lowest plasmon is taken as the first energy at which ε₁ rises through zero with an ε₂ under 2, or under 5 if that zero is sharp. The strongest peak of energy loss can lie far higher. Over 8 eV ε₁ often grazes zero, so the plasmon can be many eV wide, and another zero could have counted. Its energy hasn't been tested against measurement.", "The remaining notes are on the crystal's structure and ground state.", "Few compounds of Pa have been made, so a missing competing phase is likelier than usual.", "DFT can miss strong correlation in the 5f bands of protactinium, so the real states at the Fermi level may be quite different."], "caution": "The crystal's structure or ground state is in some doubt; see the notes after the results.", "structure": {"cell": {"a": 3.165, "c": 5.544}, "sites": [["Pa", "1a", 0, 0, 0], ["Hg", "1d", "1/3", "2/3", 0.5]], "relaxed_in": "r²SCAN", "starting_structure": "a calculated one from the Open Quantum Materials Database"}, "values": {"unscreened_plasma_energy_of_free_electrons_eV": 5.67, "least_unscreened_plasma_energy_over_polarisations_eV": 4.27, "polarisation_of_plasmon_and_onset": "across c", "lowest_plasmon_eV": 13.62, "interband_onset_eV": null, "reflectance_percent": {"450 nm": 63, "550 nm": 59, "633 nm": 64, "650 nm": 65}, "permittivity_at_633_nm": {"ε1": -9.2, "ε2": 22}, "dip_in_reflectance": {"wavelength_nm": 510, "reflectance_percent": 56}, "interband_ε2": {"0.5 eV": 136, "0.75 eV": 76, "1 eV": 60, "1.25 eV": 35, "1.5 eV": 31, "2 eV": 21, "3 eV": 18, "5 eV": 5.6}, "plasmonic_quality_−ε1/ε2_at_633_nm": 0.42, "colour_CIELAB": {"L*": 82, "a*": 5, "b*": -1, "C*": 5}, "sunlight_absorbed_by_an_opaque_piece_percent": 31, "daylight_through_a_10_nm_film_percent": 20, "width_of_hyperbolic_range_eV": 0.0, "absorption_of_a_small_sphere_in_water_um2_per_um3": {"400 to 700 nm": 13, "700 to 1350 nm": 3.3}, "mean_interband_ε2_from_800_to_2500_nm": 62}, "ground_state": {"method": "r²SCAN", "program": "dft", "energy_above_hull_meV_per_atom": 45, "magnetic_order": "none"}, "notes_on_the_results": {"notes": ["The free electrons' plasma energy is 5.67 eV (6.3 across c and 4.3 along c). The plasmon is given for light polarised across c, where the crystal conducts best. With the transitions between bands, the lowest plasmon lies at 13.62 eV, where that polarisation's ε₁ rises through zero and ε₂, with the free electrons' part, is 0.90.", "For light polarised across c, the ε₂ of the transitions between bands is already over 1 at 0.3 eV, the lowest energy that is looked at, so no onset is given. A clear window, in which it stays under 1 just above the plasmon, is looked for only where the plasmon lies under 5 eV.", "The absorption of a small sphere of it in water has no strong, clear peak between 0.5 and 5 eV, but rises to 89 μm² per μm³ by 5 eV. The sphere's plasmon needs ε₁ near −3.5 and a small ε₂.", "From 5.68 eV to 6.56 eV, ε₁ is negative for one polarisation and positive for another. But to count as hyperbolic it has to be larger in size than ε₂ in both, and no such range is 0.05 eV wide. Within that stretch it comes nearest at 6.36 eV, where ε is −4.1 + 5.4i across c and 1.7 + 5.7i along c.", "The remaining notes are on the crystal's structure and ground state.", "Learned potentials relaxed some other structures of this formula and put them higher, and DFT didn't calculate them, so one may still be lower."]}, "run_times": {"this_property": ["r²SCAN single point with independent-particle optics (2 atoms, 1,568 k-points, 45 bands, k·p interpolation between the k-points): 30 s on 4 vCPUs (Intel Xeon)."]}}